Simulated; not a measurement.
{"material": "amorphous Zr₀.₇Nb₀.₃O₂.₁₅ on GaN", "family": "amorphous insulators on GaN and silicon carbide", "design": {"channel": "GaN", "host": "Zr", "guest": "Nb", "share": 0.3, "nitrogen": 0}, "what": "one periodic stack of amorphous Zr₀.₇Nb₀.₃O₂.₁₅ and GaN(0001), with two interfaces", "formula": "Ga120Nb10Zr23H18N120O80", "method": "Quenched from the melt with the learned potential PET-MAD, and partly relaxed in r²SCAN with the channel's inner planes held. The barriers use this stack's line-up, HSE06 edges for the channel, and dielectric-dependent PBE0 edges for the vibrating glass. The channel is two mirrored halves, whose backs are capped with hydrogen and face each other across a gap.", "check_against_measurements": {"summary": "Barriers for holes were compared with 18 photoemission values from three groups, mostly of simple oxides on GaN. A change of insulator within one group's values was 0.63 eV off, against 1.03 eV for predicting no change, but among the metal oxides alone it was hardly better than predicting no change. Barriers for electrons failed the same check (1.6 eV off, no better than no change), and oxynitrides, the interface's own dipole and the other properties are unchecked.", "properties": {"barrier for holes": {"bar": "missed, with an error in a change of 0.63 eV, where 0.5 was allowed and predicting no change gives 1.03", "least_change_taken_as_resolved": "0.65 eV"}}, "failed": {"barrier for electrons": "an error in a change of 1.63 eV, against a bar of 0.50 and 1.60 for predicting no change"}}, "known_limit": "Against 12 measured cases on GaN and SiC, ten of this method's conduction edges were within about 0.8 eV, as often high as low. MgO's was about 3 eV too low, and that of an oxide of Al and Ti 1.5 eV too high. So a change in the barrier for electrons between insulators was no better than predicting none.", "caveats": ["By our own rule, a cell is partly crystallised if its cations' strongest Bragg peak is over half a perfect crystal's. Glassy ones have 0.15 to 0.4 of it, and some lie between.", "The hybrid's gaps of these glasses can miss those of real films by about 2 eV either way. Silica's is 9.9 eV against a measured 8.9 (Afanas'ev and Stesmans, 2000), and MgO's barriers on GaN are 2.3 eV for holes and 0.1 for electrons, against a measured 1.2 and 2.8 (Supardan and colleagues, 2019)."], "against_photoemission": "This very pair wasn't compared. In the check's ZrO₂ on GaN, the insulator's conduction edge over the channel's valence edge is 0.32 eV below one group's measured value, and the barrier for holes is 0.75 eV above one group's measured value. This design may miss by another amount.", "quench_ps": 13.8, "partly_crystallised": false, "strongest_bragg_peak_of_the_cations": 0.336, "barriers_ev": {"electrons": 0.915, "holes": 0.984}, "r2scan_gap_at_one_k_point_ev": 2.423, "largest_force_left_ev_angstrom": 0.056, "structure_from_learned_potential": {"lattice_angstrom": [[9.567, 5.524, 0.0], [-9.567, 5.524, 0.0], [0.0, 0.0, 46.512]], "sites_fractional": [["Ga", 0.0003, 0.4978, 0.6028], ["Ga", 0.1658, 0.8312, 0.6011], ["Ga", 0.9982, 0.9963, 0.6024], ["Ga", 0.1688, 0.3339, 0.6032], ["Ga", 0.3367, 0.6637, 0.6045], ["Ga", 0.3396, 0.165, 0.6034], ["Ga", 0.5, 0.4967, 0.6042], ["Ga", 0.6659, 0.8305, 0.6027], ["Ga", 0.5003, 0.9949, 0.6033], ["Ga", 0.6723, 0.3358, 0.6028], ["Ga", 0.8354, 0.6651, 0.6035], ["Ga", 0.8331, 0.1613, 0.6022], ["N", 0.1697, 0.6645, 0.5903], ["N", 0.3354, 0.9983, 0.5889], ["N", 0.1701, 0.1653, 0.5912], ["N", 0.3352, 0.498, 0.5894], ["N", 0.4996, 0.8301, 0.5891], ["N", 0.5021, 0.3321, 0.5894], ["N", 0.6662, 0.6633, 0.5903], ["N", 0.8319, 0.9959, 0.5882], ["N", 0.666, 0.1638, 0.5903], ["N", 0.837, 0.5002, 0.5883], ["N", 0.0004, 0.8321, 0.5887], ["N", 0.0005, 0.3303, 0.5892], ["Ga", 0.1674, 0.6659, 0.5477], ["Ga", 0.3341, 0.0003, 0.5472], ["Ga", 0.1674, 0.1666, 0.548], ["Ga", 0.3339, 0.5001, 0.5476], ["Ga", 0.4997, 0.8328, 0.5475], ["Ga", 0.5003, 0.3335, 0.5476], ["Ga", 0.6665, 0.666, 0.5479], ["Ga", 0.8328, 0.9993, 0.5469], ["Ga", 0.6664, 0.1663, 0.5478], ["Ga", 0.8339, 0.5002, 0.5471], ["Ga", 0.9996, 0.8329, 0.5471], ["Ga", 0.0001, 0.333, 0.5474], ["N", 0.0, 0.5, 0.5336], ["N", 0.1667, 0.8333, 0.5336], ["N", 0.0, 0.0, 0.5336], ["N", 0.1667, 0.3333, 0.5336], ["N", 0.3333, 0.6667, 0.5336], ["N", 0.3333, 0.1667, 0.5336], ["N", 0.5, 0.5, 0.5336], ["N", 0.6667, 0.8333, 0.5336], ["N", 0.5, 0.0, 0.5336], ["N", 0.6667, 0.3333, 0.5336], ["N", 0.8333, 0.6667, 0.5336], ["N", 0.8333, 0.1667, 0.5336], ["Ga", 0.0, 0.5, 0.4916], ["Ga", 0.1667, 0.8333, 0.4916], ["Ga", 0.0, 0.0, 0.4916], ["Ga", 0.1667, 0.3333, 0.4916], ["Ga", 0.3333, 0.6667, 0.4916], ["Ga", 0.3333, 0.1667, 0.4916], ["Ga", 0.5, 0.5, 0.4916], ["Ga", 0.6667, 0.8333, 0.4916], ["Ga", 0.5, 0.0, 0.4916], ["Ga", 0.6667, 0.3333, 0.4916], ["Ga", 0.8333, 0.6667, 0.4916], ["Ga", 0.8333, 0.1667, 0.4916], ["N", 0.1667, 0.6667, 0.4778], ["N", 0.3333, 1.0, 0.4778], ["N", 0.1667, 0.1667, 0.4778], ["N", 0.3333, 0.5, 0.4778], ["N", 0.5, 0.8333, 0.4778], ["N", 0.5, 0.3333, 0.4778], ["N", 0.6667, 0.6667, 0.4778], ["N", 0.8333, 1.0, 0.4778], ["N", 0.6667, 0.1667, 0.4778], ["N", 0.8333, 0.5, 0.4778], ["N", 0.0, 0.8333, 0.4778], ["N", 1.0, 0.3333, 0.4778], ["Ga", 0.1667, 0.6667, 0.4357], ["Ga", 0.3333, 1.0, 0.4357], ["Ga", 0.1667, 0.1667, 0.4357], ["Ga", 0.3333, 0.5, 0.4357], ["Ga", 0.5, 0.8333, 0.4357], ["Ga", 0.5, 0.3333, 0.4357], ["Ga", 0.6667, 0.6667, 0.4357], ["Ga", 0.8333, 1.0, 0.4357], ["Ga", 0.6667, 0.1667, 0.4357], ["Ga", 0.8333, 0.5, 0.4357], ["Ga", 0.0, 0.8333, 0.4357], ["Ga", 1.0, 0.3333, 0.4357], ["N", 0.0, 0.5, 0.422], ["N", 0.1667, 0.8333, 0.422], ["N", 0.0, 0.0, 0.422], ["N", 0.1667, 0.3333, 0.422], ["N", 0.3333, 0.6667, 0.422], ["N", 0.3333, 0.1667, 0.422], ["N", 0.5, 0.5, 0.422], ["N", 0.6667, 0.8333, 0.422], ["N", 0.5, 0.0, 0.422], ["N", 0.6667, 0.3333, 0.422], ["N", 0.8333, 0.6667, 0.422], ["N", 0.8333, 0.1667, 0.422], ["Ga", 0.0, 0.5, 0.3799], ["Ga", 0.1667, 0.8333, 0.3799], ["Ga", 0.0, 0.0, 0.3799], ["Ga", 0.1667, 0.3333, 0.3799], ["Ga", 0.3333, 0.6667, 0.3799], ["Ga", 0.3333, 0.1667, 0.3799], ["Ga", 0.5, 0.5, 0.3799], ["Ga", 0.6667, 0.8333, 0.3799], ["Ga", 0.5, 0.0, 0.3799], ["Ga", 0.6667, 0.3333, 0.3799], ["Ga", 0.8333, 0.6667, 0.3799], ["Ga", 0.8333, 0.1667, 0.3799], ["N", 0.1667, 0.6667, 0.3661], ["N", 0.3333, 1.0, 0.3661], ["N", 0.1667, 0.1667, 0.3661], ["N", 0.3333, 0.5, 0.3661], ["N", 0.5, 0.8333, 0.3661], ["N", 0.5, 0.3333, 0.3661], ["N", 0.6667, 0.6667, 0.3661], ["N", 0.8333, 1.0, 0.3661], ["N", 0.6667, 0.1667, 0.3661], ["N", 0.8333, 0.5, 0.3661], ["N", 0.0, 0.8333, 0.3661], ["N", 1.0, 0.3333, 0.3661], ["H", 0.3333, 1.0, 0.3442], ["H", 0.1667, 0.1667, 0.3442], ["H", 0.3333, 0.5, 0.3442], ["H", 0.5, 0.8333, 0.3442], ["H", 0.6667, 0.6667, 0.3442], ["H", 0.6667, 0.1667, 0.3442], ["H", 0.8333, 0.5, 0.3442], ["H", 0.0, 0.8333, 0.3442], ["H", 1.0, 0.3333, 0.3442], ["Ga", 0.0005, 0.507, 0.9993], ["Ga", 0.1687, 0.8397, 0.0006], ["Ga", 0.0013, 0.0062, 0.002], ["Ga", 0.1666, 0.3407, 0.9996], ["Ga", 0.3321, 0.672, 0.9987], ["Ga", 0.334, 0.1762, 0.0012], ["Ga", 0.4976, 0.5068, 0.0007], ["Ga", 0.6676, 0.8407, 0.999], ["Ga", 0.5018, 0.0052, 1.0], ["Ga", 0.6697, 0.3411, 0.0007], ["Ga", 0.8335, 0.6736, 0.0007], ["Ga", 0.833, 0.1742, 0.9995], ["N", 0.1666, 0.6728, 0.0135], ["N", 0.3358, 0.0079, 0.0134], ["N", 0.1664, 0.1734, 0.0144], ["N", 0.3328, 0.5075, 0.0139], ["N", 0.5007, 0.8375, 0.0133], ["N", 0.5012, 0.3401, 0.0138], ["N", 0.6657, 0.6737, 0.0137], ["N", 0.8341, 0.0071, 0.0134], ["N", 0.6658, 0.1721, 0.0139], ["N", 0.8352, 0.5083, 0.0144], ["N", 0.0018, 0.8381, 0.0141], ["N", 0.9994, 0.3386, 0.0134], ["Ga", 0.1667, 0.667, 0.0555], ["Ga", 0.3341, 0.001, 0.0557], ["Ga", 0.1667, 0.168, 0.0561], ["Ga", 0.3332, 0.5012, 0.0557], ["Ga", 0.5001, 0.8333, 0.0553], ["Ga", 0.5006, 0.3343, 0.0559], ["Ga", 0.6665, 0.6678, 0.0557], ["Ga", 0.8329, 0.0009, 0.0556], ["Ga", 0.6666, 0.1672, 0.0557], ["Ga", 0.8341, 0.5012, 0.0559], ["Ga", 0.0003, 0.8334, 0.0561], ["Ga", 1.0, 0.3339, 0.0554], ["N", 0.0, 0.5, 0.0696], ["N", 0.1667, 0.8333, 0.0696], ["N", 0.0, 0.0, 0.0696], ["N", 0.1667, 0.3333, 0.0696], ["N", 0.3333, 0.6667, 0.0696], ["N", 0.3333, 0.1667, 0.0696], ["N", 0.5, 0.5, 0.0696], ["N", 0.6667, 0.8333, 0.0696], ["N", 0.5, 0.0, 0.0696], ["N", 0.6667, 0.3333, 0.0696], ["N", 0.8333, 0.6667, 0.0696], ["N", 0.8333, 0.1667, 0.0696], ["Ga", 0.0, 0.5, 0.1117], ["Ga", 0.1667, 0.8333, 0.1117], ["Ga", 0.0, 0.0, 0.1117], ["Ga", 0.1667, 0.3333, 0.1117], ["Ga", 0.3333, 0.6667, 0.1117], ["Ga", 0.3333, 0.1667, 0.1117], ["Ga", 0.5, 0.5, 0.1117], ["Ga", 0.6667, 0.8333, 0.1117], ["Ga", 0.5, 0.0, 0.1117], ["Ga", 0.6667, 0.3333, 0.1117], ["Ga", 0.8333, 0.6667, 0.1117], ["Ga", 0.8333, 0.1667, 0.1117], ["N", 0.1667, 0.6667, 0.1254], ["N", 0.3333, 1.0, 0.1254], ["N", 0.1667, 0.1667, 0.1254], ["N", 0.3333, 0.5, 0.1254], ["N", 0.5, 0.8333, 0.1254], ["N", 0.5, 0.3333, 0.1254], ["N", 0.6667, 0.6667, 0.1254], ["N", 0.8333, 1.0, 0.1254], ["N", 0.6667, 0.1667, 0.1254], ["N", 0.8333, 0.5, 0.1254], ["N", 0.0, 0.8333, 0.1254], ["N", 1.0, 0.3333, 0.1254], ["Ga", 0.1667, 0.6667, 0.1675], ["Ga", 0.3333, 1.0, 0.1675], ["Ga", 0.1667, 0.1667, 0.1675], ["Ga", 0.3333, 0.5, 0.1675], ["Ga", 0.5, 0.8333, 0.1675], ["Ga", 0.5, 0.3333, 0.1675], ["Ga", 0.6667, 0.6667, 0.1675], ["Ga", 0.8333, 1.0, 0.1675], ["Ga", 0.6667, 0.1667, 0.1675], ["Ga", 0.8333, 0.5, 0.1675], ["Ga", 0.0, 0.8333, 0.1675], ["Ga", 1.0, 0.3333, 0.1675], ["N", 0.0, 0.5, 0.1813], ["N", 0.1667, 0.8333, 0.1813], ["N", 0.0, 0.0, 0.1813], ["N", 0.1667, 0.3333, 0.1813], ["N", 0.3333, 0.6667, 0.1813], ["N", 0.3333, 0.1667, 0.1813], ["N", 0.5, 0.5, 0.1813], ["N", 0.6667, 0.8333, 0.1813], ["N", 0.5, 0.0, 0.1813], ["N", 0.6667, 0.3333, 0.1813], ["N", 0.8333, 0.6667, 0.1813], ["N", 0.8333, 0.1667, 0.1813], ["Ga", 0.0, 0.5, 0.2234], ["Ga", 0.1667, 0.8333, 0.2234], ["Ga", 0.0, 0.0, 0.2234], ["Ga", 0.1667, 0.3333, 0.2234], ["Ga", 0.3333, 0.6667, 0.2234], ["Ga", 0.3333, 0.1667, 0.2234], ["Ga", 0.5, 0.5, 0.2234], ["Ga", 0.6667, 0.8333, 0.2234], ["Ga", 0.5, 0.0, 0.2234], ["Ga", 0.6667, 0.3333, 0.2234], ["Ga", 0.8333, 0.6667, 0.2234], ["Ga", 0.8333, 0.1667, 0.2234], ["N", 0.1667, 0.6667, 0.2371], ["N", 0.3333, 1.0, 0.2371], ["N", 0.1667, 0.1667, 0.2371], ["N", 0.3333, 0.5, 0.2371], ["N", 0.5, 0.8333, 0.2371], ["N", 0.5, 0.3333, 0.2371], ["N", 0.6667, 0.6667, 0.2371], ["N", 0.8333, 1.0, 0.2371], ["N", 0.6667, 0.1667, 0.2371], ["N", 0.8333, 0.5, 0.2371], ["N", 0.0, 0.8333, 0.2371], ["N", 1.0, 0.3333, 0.2371], ["H", 0.3333, 1.0, 0.259], ["H", 0.1667, 0.1667, 0.259], ["H", 0.3333, 0.5, 0.259], ["H", 0.5, 0.8333, 0.259], ["H", 0.6667, 0.6667, 0.259], ["H", 0.6667, 0.1667, 0.259], ["H", 0.8333, 0.5, 0.259], ["H", 0.0, 0.8333, 0.259], ["H", 1.0, 0.3333, 0.259], ["O", 0.7941, 0.0539, 0.862], ["O", 0.0642, 0.2641, 0.7682], ["Nb", 0.2135, 0.6493, 0.7918], ["Zr", 0.5378, 0.3415, 0.6694], ["O", 0.5664, 0.7329, 0.8497], ["Zr", 0.3267, 0.8265, 0.9326], ["O", 0.8137, 0.6909, 0.9611], ["O", 0.6552, 0.9477, 0.6892], ["O", 0.0322, 0.6706, 0.6964], ["O", 0.2699, 0.6427, 0.8523], ["O", 0.0982, 0.1313, 0.8551], ["Zr", 0.8649, 0.8449, 0.7344], ["O", 0.3651, 0.5301, 0.9012], ["O", 0.9443, 0.1331, 0.6907], ["O", 0.9599, 0.9792, 0.6409], ["O", 0.188, 0.3602, 0.961], ["O", 0.9921, 0.4813, 0.6426], ["O", 0.6363, 0.1233, 0.7536], ["O", 0.7346, 0.6873, 0.9076], ["Zr", 0.167, 0.7996, 0.7241], ["O", 0.3833, 0.8175, 0.7947], ["O", 0.4956, 0.5023, 0.9606], ["O", 0.1811, 0.1907, 0.9105], ["O", 0.766, 0.436, 0.7526], ["O", 0.1731, 0.667, 0.7533], ["Nb", 0.6372, 0.4888, 0.762], ["O", 0.8332, 0.7965, 0.8433], ["Zr", 0.7502, 0.9127, 0.8327], ["Zr", 0.9864, 0.1763, 0.8861], ["Zr", 0.8464, 0.8602, 0.9339], ["O", 0.5121, 0.8815, 0.9115], ["O", 0.8287, 0.0208, 0.9149], ["O", 0.3382, 0.4222, 0.8425], ["Nb", 0.3208, 0.9756, 0.6634], ["O", 0.8515, 0.6603, 0.6418], ["O", 0.6991, 0.6755, 0.7512], ["O", 0.4767, 0.3422, 0.7468], ["O", 0.1786, 0.8556, 0.641], ["Zr", 0.4803, 0.0248, 0.7825], ["Zr", 0.3221, 0.3801, 0.9322], ["O", 0.8501, 0.3497, 0.6877], ["O", 0.7627, 0.4497, 0.9077], ["O", 0.1435, 0.3851, 0.7005], ["Zr", 0.7187, 0.2882, 0.7216], ["O", 0.1846, 0.8895, 0.8538], ["Nb", 0.1332, 0.706, 0.8608], ["Nb", 0.8279, 0.966, 0.6671], ["O", 0.6861, 0.2737, 0.8544], ["O", 0.3504, 0.8462, 0.6907], ["Zr", 0.7744, 0.6313, 0.8685], ["O", 0.3647, 0.6557, 0.6436], ["Zr", 0.2016, 0.0549, 0.875], ["Zr", 0.1225, 0.2742, 0.8135], ["O", 0.2282, 0.9901, 0.6965], ["O", 0.3089, 0.0216, 0.9123], ["Zr", 0.3318, 0.4701, 0.6725], ["Zr", 0.8084, 0.2216, 0.8352], ["Nb", 0.1828, 0.0277, 0.9394], ["O", 0.8681, 0.3077, 0.7978], ["Zr", 0.5827, 0.2803, 0.8884], ["O", 0.9859, 0.5006, 0.9604], ["Nb", 0.0466, 0.2308, 0.7281], ["O", 0.8048, 0.1806, 0.9601], ["O", 0.3087, 0.1863, 0.961], ["O", 0.0105, 0.9897, 0.9619], ["O", 0.4772, 0.4651, 0.644], ["O", 0.6939, 0.8768, 0.959], ["O", 0.0313, 0.9264, 0.909], ["O", 0.8414, 0.8413, 0.6923], ["O", 0.6852, 0.3624, 0.6416], ["O", 0.9139, 0.084, 0.8089], ["O", 0.8815, 0.2591, 0.7347], ["Nb", 0.658, 0.0167, 0.9332], ["O", 0.6654, 0.1737, 0.9131], ["O", 0.1943, 0.7257, 0.8996], ["O", 0.8459, 0.1495, 0.6417], ["O", 0.8764, 0.021, 0.746], ["O", 0.3973, 0.1929, 0.8633], ["O", 0.9425, 0.6085, 0.8661], ["O", 0.0293, 0.8349, 0.7438], ["O", 0.486, 0.1706, 0.8056], ["O", 0.601, 0.4788, 0.8004], ["O", 0.1936, 0.8788, 0.9601], ["O", 0.6592, 0.8434, 0.6426], ["O", 0.4544, 0.654, 0.6936], ["O", 0.4922, 0.3607, 0.9158], ["Zr", 0.8237, 0.1432, 0.7733], ["Zr", 0.8778, 0.5455, 0.6697], ["O", 0.6984, 0.4612, 0.6962], ["O", 0.0954, 0.6633, 0.8175], ["O", 0.6912, 0.3726, 0.9616], ["O", 0.271, 0.2329, 0.8048], ["O", 0.6017, 0.4581, 0.8599], ["Zr", 0.8599, 0.3586, 0.9342], ["Nb", 0.4909, 0.8123, 0.6725], ["Nb", 0.3945, 0.5849, 0.8625], ["O", 0.473, 0.9584, 0.6433], ["O", 0.3389, 0.0043, 0.7499], ["O", 0.1685, 0.3562, 0.6431], ["O", 0.3203, 0.6951, 0.96], ["O", 0.0084, 0.3042, 0.8497], ["O", 0.3777, 0.1532, 0.6436], ["Zr", 0.9839, 0.3123, 0.6655], ["O", 0.3703, 0.3303, 0.6923], ["O", 0.6629, 0.0276, 0.8067], ["O", 0.212, 0.4851, 0.7993], ["Zr", 0.6637, 0.5105, 0.9385], ["Zr", 0.3418, 0.1602, 0.7255], ["Zr", 0.4525, 0.3143, 0.8254], ["O", 0.5151, 0.1845, 0.6992], ["O", 0.9819, 0.3255, 0.9074], ["O", 0.5062, 0.9916, 0.9599], ["O", 0.1576, 0.1491, 0.7293]]}, "structure_after_r2scan": {"lattice_angstrom": [[9.567, 5.524, 0.0], [-9.567, 5.524, 0.0], [0.0, 0.0, 46.512]], "sites_fractional": [["Ga", 1.0, 0.495, 0.603], ["Ga", 0.1656, 0.829, 0.6012], ["Ga", 0.9976, 0.9936, 0.6024], ["Ga", 0.1684, 0.3316, 0.6033], ["Ga", 0.3367, 0.6613, 0.6046], ["Ga", 0.3392, 0.1624, 0.6034], ["Ga", 0.4994, 0.4939, 0.6044], ["Ga", 0.6656, 0.828, 0.6027], ["Ga", 0.4997, 0.9922, 0.6035], ["Ga", 0.6722, 0.3337, 0.6028], ["Ga", 0.8352, 0.6625, 0.6038], ["Ga", 0.8326, 0.1585, 0.6024], ["N", 0.1694, 0.6622, 0.5904], ["N", 0.3354, 0.996, 0.589], ["N", 0.1697, 0.1629, 0.5912], ["N", 0.3349, 0.4957, 0.5895], ["N", 0.4995, 0.8279, 0.5892], ["N", 0.5018, 0.3299, 0.5895], ["N", 0.666, 0.6608, 0.5905], ["N", 0.8315, 0.9935, 0.5882], ["N", 0.6658, 0.1616, 0.5904], ["N", 0.8371, 0.4981, 0.5884], ["N", 0.0002, 0.8296, 0.5888], ["N", 0.0001, 0.3277, 0.5893], ["Ga", 0.1673, 0.6657, 0.5479], ["Ga", 0.3341, 1.0, 0.5473], ["Ga", 0.1674, 0.1665, 0.5481], ["Ga", 0.3339, 0.4999, 0.5477], ["Ga", 0.4997, 0.8326, 0.5475], ["Ga", 0.5003, 0.3334, 0.5477], ["Ga", 0.6665, 0.6656, 0.548], ["Ga", 0.8328, 0.9991, 0.547], ["Ga", 0.6663, 0.166, 0.5479], ["Ga", 0.834, 0.5001, 0.5472], ["Ga", 0.9995, 0.8326, 0.5472], ["Ga", 0.0, 0.3328, 0.5475], ["N", 0.0, 0.5, 0.5336], ["N", 0.1667, 0.8333, 0.5336], ["N", 0.0, 0.0, 0.5336], ["N", 0.1667, 0.3333, 0.5336], ["N", 0.3333, 0.6667, 0.5336], ["N", 0.3333, 0.1667, 0.5336], ["N", 0.5, 0.5, 0.5336], ["N", 0.6667, 0.8333, 0.5336], ["N", 0.5, 0.0, 0.5336], ["N", 0.6667, 0.3333, 0.5336], ["N", 0.8333, 0.6667, 0.5336], ["N", 0.8333, 0.1667, 0.5336], ["Ga", 0.0, 0.5, 0.4916], ["Ga", 0.1667, 0.8333, 0.4916], ["Ga", 0.0, 0.0, 0.4916], ["Ga", 0.1667, 0.3333, 0.4916], ["Ga", 0.3333, 0.6667, 0.4916], ["Ga", 0.3333, 0.1667, 0.4916], ["Ga", 0.5, 0.5, 0.4916], ["Ga", 0.6667, 0.8333, 0.4916], ["Ga", 0.5, 0.0, 0.4916], ["Ga", 0.6667, 0.3333, 0.4916], ["Ga", 0.8333, 0.6667, 0.4916], ["Ga", 0.8333, 0.1667, 0.4916], ["N", 0.1667, 0.6667, 0.4778], ["N", 0.3333, 1.0, 0.4778], ["N", 0.1667, 0.1667, 0.4778], ["N", 0.3333, 0.5, 0.4778], ["N", 0.5, 0.8333, 0.4778], ["N", 0.5, 0.3333, 0.4778], ["N", 0.6667, 0.6667, 0.4778], ["N", 0.8333, 1.0, 0.4778], ["N", 0.6667, 0.1667, 0.4778], ["N", 0.8333, 0.5, 0.4778], ["N", 0.0, 0.8333, 0.4778], ["N", 1.0, 0.3333, 0.4778], ["Ga", 0.1667, 0.6667, 0.4357], ["Ga", 0.3333, 1.0, 0.4357], ["Ga", 0.1667, 0.1667, 0.4357], ["Ga", 0.3333, 0.5, 0.4357], ["Ga", 0.5, 0.8333, 0.4357], ["Ga", 0.5, 0.3333, 0.4357], ["Ga", 0.6667, 0.6667, 0.4357], ["Ga", 0.8333, 1.0, 0.4357], ["Ga", 0.6667, 0.1667, 0.4357], ["Ga", 0.8333, 0.5, 0.4357], ["Ga", 0.0, 0.8333, 0.4357], ["Ga", 1.0, 0.3333, 0.4357], ["N", 0.0, 0.5, 0.422], ["N", 0.1667, 0.8333, 0.422], ["N", 0.0, 0.0, 0.422], ["N", 0.1667, 0.3333, 0.422], ["N", 0.3333, 0.6667, 0.422], ["N", 0.3333, 0.1667, 0.422], ["N", 0.5, 0.5, 0.422], ["N", 0.6667, 0.8333, 0.422], ["N", 0.5, 0.0, 0.422], ["N", 0.6667, 0.3333, 0.422], ["N", 0.8333, 0.6667, 0.422], ["N", 0.8333, 0.1667, 0.422], ["Ga", 0.0, 0.5, 0.3799], ["Ga", 0.1667, 0.8333, 0.3799], ["Ga", 0.0, 0.0, 0.3799], ["Ga", 0.1667, 0.3333, 0.3799], ["Ga", 0.3333, 0.6667, 0.3799], ["Ga", 0.3333, 0.1667, 0.3799], ["Ga", 0.5, 0.5, 0.3799], ["Ga", 0.6667, 0.8333, 0.3799], ["Ga", 0.5, 0.0, 0.3799], ["Ga", 0.6667, 0.3333, 0.3799], ["Ga", 0.8333, 0.6667, 0.3799], ["Ga", 0.8333, 0.1667, 0.3799], ["N", 0.1667, 0.6667, 0.3661], ["N", 0.3333, 1.0, 0.3661], ["N", 0.1667, 0.1667, 0.3661], ["N", 0.3333, 0.5, 0.3661], ["N", 0.5, 0.8333, 0.3661], ["N", 0.5, 0.3333, 0.3661], ["N", 0.6667, 0.6667, 0.3661], ["N", 0.8333, 1.0, 0.3661], ["N", 0.6667, 0.1667, 0.3661], ["N", 0.8333, 0.5, 0.3661], ["N", 0.0, 0.8333, 0.3661], ["N", 1.0, 0.3333, 0.3661], ["H", 0.3333, 1.0, 0.3442], ["H", 0.1667, 0.1667, 0.3442], ["H", 0.3333, 0.5, 0.3442], ["H", 0.5, 0.8333, 0.3442], ["H", 0.6667, 0.6667, 0.3442], ["H", 0.6667, 0.1667, 0.3442], ["H", 0.8333, 0.5, 0.3442], ["H", 0.0, 0.8333, 0.3442], ["H", 1.0, 0.3333, 0.3442], ["Ga", 0.9992, 0.5048, 0.9993], ["Ga", 0.1672, 0.8378, 0.0006], ["Ga", 0.0001, 0.004, 0.0019], ["Ga", 0.1656, 0.3387, 0.9995], ["Ga", 0.3309, 0.6703, 0.9988], ["Ga", 0.3325, 0.1738, 0.0011], ["Ga", 0.4968, 0.5049, 0.0004], ["Ga", 0.6661, 0.8388, 0.9989], ["Ga", 0.5004, 0.0033, 0.9999], ["Ga", 0.6686, 0.3394, 0.0008], ["Ga", 0.8321, 0.6716, 0.0006], ["Ga", 0.8315, 0.172, 0.9994], ["N", 0.1655, 0.6712, 0.0136], ["N", 0.3346, 0.0061, 0.0134], ["N", 0.1653, 0.1714, 0.0144], ["N", 0.3321, 0.5059, 0.0138], ["N", 0.4998, 0.8362, 0.0133], ["N", 0.4999, 0.3383, 0.0137], ["N", 0.6646, 0.6721, 0.0136], ["N", 0.833, 0.0052, 0.0133], ["N", 0.6647, 0.1704, 0.0139], ["N", 0.8342, 0.5068, 0.0144], ["N", 0.0004, 0.8362, 0.0141], ["N", 0.9983, 0.3367, 0.0134], ["Ga", 0.1665, 0.6668, 0.0555], ["Ga", 0.334, 0.0009, 0.0557], ["Ga", 0.1665, 0.1678, 0.0561], ["Ga", 0.3331, 0.5011, 0.0556], ["Ga", 0.4999, 0.8332, 0.0553], ["Ga", 0.5003, 0.3342, 0.0558], ["Ga", 0.6663, 0.6676, 0.0556], ["Ga", 0.8328, 0.0008, 0.0556], ["Ga", 0.6664, 0.167, 0.0557], ["Ga", 0.8341, 0.5012, 0.0558], ["Ga", 0.0001, 0.8331, 0.0561], ["Ga", 0.9998, 0.3337, 0.0553], ["N", 0.0, 0.5, 0.0696], ["N", 0.1667, 0.8333, 0.0696], ["N", 0.0, 0.0, 0.0696], ["N", 0.1667, 0.3333, 0.0696], ["N", 0.3333, 0.6667, 0.0696], ["N", 0.3333, 0.1667, 0.0696], ["N", 0.5, 0.5, 0.0696], ["N", 0.6667, 0.8333, 0.0696], ["N", 0.5, 0.0, 0.0696], ["N", 0.6667, 0.3333, 0.0696], ["N", 0.8333, 0.6667, 0.0696], ["N", 0.8333, 0.1667, 0.0696], ["Ga", 0.0, 0.5, 0.1117], ["Ga", 0.1667, 0.8333, 0.1117], ["Ga", 0.0, 0.0, 0.1117], ["Ga", 0.1667, 0.3333, 0.1117], ["Ga", 0.3333, 0.6667, 0.1117], ["Ga", 0.3333, 0.1667, 0.1117], ["Ga", 0.5, 0.5, 0.1117], ["Ga", 0.6667, 0.8333, 0.1117], ["Ga", 0.5, 0.0, 0.1117], ["Ga", 0.6667, 0.3333, 0.1117], ["Ga", 0.8333, 0.6667, 0.1117], ["Ga", 0.8333, 0.1667, 0.1117], ["N", 0.1667, 0.6667, 0.1254], ["N", 0.3333, 1.0, 0.1254], ["N", 0.1667, 0.1667, 0.1254], ["N", 0.3333, 0.5, 0.1254], ["N", 0.5, 0.8333, 0.1254], ["N", 0.5, 0.3333, 0.1254], ["N", 0.6667, 0.6667, 0.1254], ["N", 0.8333, 1.0, 0.1254], ["N", 0.6667, 0.1667, 0.1254], ["N", 0.8333, 0.5, 0.1254], ["N", 0.0, 0.8333, 0.1254], ["N", 1.0, 0.3333, 0.1254], ["Ga", 0.1667, 0.6667, 0.1675], ["Ga", 0.3333, 1.0, 0.1675], ["Ga", 0.1667, 0.1667, 0.1675], ["Ga", 0.3333, 0.5, 0.1675], ["Ga", 0.5, 0.8333, 0.1675], ["Ga", 0.5, 0.3333, 0.1675], ["Ga", 0.6667, 0.6667, 0.1675], ["Ga", 0.8333, 1.0, 0.1675], ["Ga", 0.6667, 0.1667, 0.1675], ["Ga", 0.8333, 0.5, 0.1675], ["Ga", 0.0, 0.8333, 0.1675], ["Ga", 1.0, 0.3333, 0.1675], ["N", 0.0, 0.5, 0.1813], ["N", 0.1667, 0.8333, 0.1813], ["N", 0.0, 0.0, 0.1813], ["N", 0.1667, 0.3333, 0.1813], ["N", 0.3333, 0.6667, 0.1813], ["N", 0.3333, 0.1667, 0.1813], ["N", 0.5, 0.5, 0.1813], ["N", 0.6667, 0.8333, 0.1813], ["N", 0.5, 0.0, 0.1813], ["N", 0.6667, 0.3333, 0.1813], ["N", 0.8333, 0.6667, 0.1813], ["N", 0.8333, 0.1667, 0.1813], ["Ga", 0.0, 0.5, 0.2234], ["Ga", 0.1667, 0.8333, 0.2234], ["Ga", 0.0, 0.0, 0.2234], ["Ga", 0.1667, 0.3333, 0.2234], ["Ga", 0.3333, 0.6667, 0.2234], ["Ga", 0.3333, 0.1667, 0.2234], ["Ga", 0.5, 0.5, 0.2234], ["Ga", 0.6667, 0.8333, 0.2234], ["Ga", 0.5, 0.0, 0.2234], ["Ga", 0.6667, 0.3333, 0.2234], ["Ga", 0.8333, 0.6667, 0.2234], ["Ga", 0.8333, 0.1667, 0.2234], ["N", 0.1667, 0.6667, 0.2371], ["N", 0.3333, 1.0, 0.2371], ["N", 0.1667, 0.1667, 0.2371], ["N", 0.3333, 0.5, 0.2371], ["N", 0.5, 0.8333, 0.2371], ["N", 0.5, 0.3333, 0.2371], ["N", 0.6667, 0.6667, 0.2371], ["N", 0.8333, 1.0, 0.2371], ["N", 0.6667, 0.1667, 0.2371], ["N", 0.8333, 0.5, 0.2371], ["N", 0.0, 0.8333, 0.2371], ["N", 1.0, 0.3333, 0.2371], ["H", 0.3333, 1.0, 0.259], ["H", 0.1667, 0.1667, 0.259], ["H", 0.3333, 0.5, 0.259], ["H", 0.5, 0.8333, 0.259], ["H", 0.6667, 0.6667, 0.259], ["H", 0.6667, 0.1667, 0.259], ["H", 0.8333, 0.5, 0.259], ["H", 0.0, 0.8333, 0.259], ["H", 1.0, 0.3333, 0.259], ["O", 0.7874, 0.045, 0.8618], ["O", 0.0602, 0.2538, 0.7682], ["Nb", 0.2083, 0.638, 0.7921], ["Zr", 0.5349, 0.3337, 0.6692], ["O", 0.5665, 0.7207, 0.8507], ["Zr", 0.3196, 0.8183, 0.9324], ["O", 0.8107, 0.6858, 0.9611], ["O", 0.6549, 0.9419, 0.689], ["O", 0.0311, 0.6598, 0.6961], ["O", 0.2667, 0.6352, 0.8521], ["O", 0.0937, 0.1231, 0.8556], ["Zr", 0.8638, 0.8344, 0.7345], ["O", 0.3604, 0.5214, 0.9011], ["O", 0.9443, 0.1245, 0.6906], ["O", 0.959, 0.9722, 0.6409], ["O", 0.1857, 0.3537, 0.961], ["O", 0.9901, 0.4737, 0.6426], ["O", 0.6316, 0.1127, 0.7535], ["O", 0.7324, 0.6818, 0.9073], ["Zr", 0.1663, 0.7887, 0.7238], ["O", 0.3788, 0.8056, 0.7951], ["O", 0.4943, 0.4969, 0.9605], ["O", 0.1805, 0.1833, 0.9109], ["O", 0.7722, 0.4267, 0.7522], ["O", 0.169, 0.6562, 0.7537], ["Nb", 0.6424, 0.4768, 0.7619], ["O", 0.8332, 0.7943, 0.8415], ["Zr", 0.7432, 0.9048, 0.8323], ["Zr", 0.9797, 0.1672, 0.886], ["Zr", 0.8424, 0.8543, 0.9338], ["O", 0.5059, 0.8748, 0.9118], ["O", 0.8234, 0.0138, 0.915], ["O", 0.3364, 0.4137, 0.8426], ["Nb", 0.322, 0.9717, 0.6635], ["O", 0.8506, 0.6539, 0.6421], ["O", 0.7009, 0.6632, 0.7516], ["O", 0.4853, 0.3259, 0.7465], ["O", 0.1797, 0.8517, 0.641], ["Zr", 0.4746, 0.0117, 0.7823], ["Zr", 0.3201, 0.3732, 0.9323], ["O", 0.848, 0.3408, 0.6876], ["O", 0.7609, 0.4424, 0.908], ["O", 0.1412, 0.3765, 0.7005], ["Zr", 0.7148, 0.2766, 0.7212], ["O", 0.1828, 0.8811, 0.8543], ["Nb", 0.1271, 0.6967, 0.8609], ["Nb", 0.8273, 0.9578, 0.6672], ["O", 0.6816, 0.2659, 0.8538], ["O", 0.3496, 0.8393, 0.6905], ["Zr", 0.7673, 0.6298, 0.8673], ["O", 0.3637, 0.6513, 0.6437], ["Zr", 0.1991, 0.0474, 0.875], ["Zr", 0.1183, 0.2636, 0.8136], ["O", 0.2251, 0.9804, 0.6964], ["O", 0.301, 0.0083, 0.9124], ["Zr", 0.3307, 0.4638, 0.6727], ["Zr", 0.8023, 0.2123, 0.8346], ["Nb", 0.1786, 0.0227, 0.9393], ["O", 0.8628, 0.2965, 0.797], ["Zr", 0.583, 0.2764, 0.8882], ["O", 0.9848, 0.4954, 0.9605], ["Nb", 0.0451, 0.2215, 0.7283], ["O", 0.8017, 0.175, 0.9601], ["O", 0.3064, 0.1807, 0.9609], ["O", 0.007, 0.9833, 0.962], ["O", 0.4752, 0.4586, 0.6441], ["O", 0.6903, 0.8717, 0.959], ["O", 0.0265, 0.9216, 0.9088], ["O", 0.8379, 0.832, 0.6925], ["O", 0.6842, 0.3574, 0.6416], ["O", 0.9089, 0.0758, 0.8091], ["O", 0.8766, 0.2452, 0.7341], ["Nb", 0.6525, 0.0107, 0.9332], ["O", 0.6628, 0.1674, 0.913], ["O", 0.187, 0.7135, 0.8997], ["O", 0.8446, 0.1425, 0.6418], ["O", 0.8753, 0.0103, 0.7462], ["O", 0.395, 0.1844, 0.8636], ["O", 0.9358, 0.6071, 0.8661], ["O", 0.0296, 0.8262, 0.7431], ["O", 0.4785, 0.1549, 0.8061], ["O", 0.6035, 0.4628, 0.8003], ["O", 0.1892, 0.8728, 0.9602], ["O", 0.6583, 0.8363, 0.6427], ["O", 0.453, 0.6476, 0.6938], ["O", 0.4906, 0.3544, 0.9159], ["Zr", 0.8191, 0.132, 0.7728], ["Zr", 0.875, 0.5369, 0.6697], ["O", 0.6951, 0.45, 0.6964], ["O", 0.0896, 0.6526, 0.8176], ["O", 0.6898, 0.3688, 0.9617], ["O", 0.2677, 0.2237, 0.805], ["O", 0.5985, 0.451, 0.86], ["Zr", 0.8585, 0.3532, 0.9344], ["Nb", 0.4904, 0.8058, 0.6724], ["Nb", 0.3905, 0.5757, 0.8625], ["O", 0.4738, 0.9547, 0.6434], ["O", 0.3358, 0.9927, 0.7496], ["O", 0.1674, 0.35, 0.6432], ["O", 0.3177, 0.6899, 0.9601], ["O", 0.0014, 0.2939, 0.8496], ["O", 0.3759, 0.1483, 0.6434], ["Zr", 0.9827, 0.3045, 0.6656], ["O", 0.3699, 0.3247, 0.6926], ["O", 0.6581, 0.0166, 0.8062], ["O", 0.2067, 0.4737, 0.7997], ["Zr", 0.6625, 0.5055, 0.9381], ["Zr", 0.3401, 0.1488, 0.7252], ["Zr", 0.4499, 0.3032, 0.8254], ["O", 0.5094, 0.1714, 0.6978], ["O", 0.9791, 0.3167, 0.9078], ["O", 0.5028, 0.9874, 0.9599], ["O", 0.1578, 0.1418, 0.7295]]}, "definitions": "The barrier for holes is the channel's valence edge less the insulator's, and that for electrons is the insulator's conduction edge less the channel's. By our own rule, the glass's valence edge passes over one filled level for every 20 anions, which in oxides usually puts it 0.2 to 0.7 eV under the highest, and with nitrogen can put it further. Its conduction edge passes over up to as many empty levels that are spread over fewer than ten atoms.", "run_times": ["r²SCAN and HSE06 on the channel's crystal (4 atoms): 11 s on 16 vCPUs (Intel Xeon).", "melt, quench and vibrations of the glass with PET-MAD, 6 runs (104 atoms): 1,535 to 2,185 s each on 4 vCPUs (AMD EPYC).", "r²SCAN relaxation of the glass in the DFT code, 6 runs (104 atoms): 171 to 678 s each on 16 vCPUs (AMD EPYC, Intel Xeon).", "levels of the glass in the DFT code, once with HSE06 and twice with dielectric-dependent PBE0, 6 runs (104 atoms): 225 to 460 s each on 16 vCPUs (AMD EPYC, Intel Xeon).", "melt and quench of the insulator on the channel with PET-MAD, 10 runs (281 atoms): 625 to 1,730 s each on 16 vCPUs (AMD EPYC, Intel Xeon).", "r²SCAN relaxation of the stack in the DFT code, 10 runs (371 atoms): 413 to 655 s each on 16 vCPUs (AMD EPYC, Intel Xeon)."]}